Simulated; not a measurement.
{"formula": "Cr5Mn6Al", "space_group": "Cmmm", "property": "magnetocrystalline anisotropy and orbital moments", "method": {"name": "r²SCAN with spin–orbit coupling, in the projected form, by second variation, summed by tetrahedra, without the spins' canting", "program": "dft", "known_error": "On 20 ferromagnetic metals in our tests, given their measured structures and orders, it had the measured easy direction for 16 and the anisotropy constant within a factor of two for 10, but another order can reverse its sign. r²SCAN has no unique form for spins that can tilt. On 60 random magnets with small cells, in the DFT code but with smearing, older PAW data and coarser k-meshes, the spin–orbit part in its multicollinear form, which we trust less, differed from the projected form's by a median of 21%, and had the other sign for 6."}, "notes": ["The anisotropy field is 2K/M, the magnetic hardness is √(K/μ₀M²), and the bound on the energy product is for a coercivity as large as that field.", "The anisotropy is for 0 K, and includes the dipolar energy. We haven't tested the orbital moments against measurements.", "The remaining notes are on the crystal's structure and ground state.", "r²SCAN puts the magnetic metals Cr, Fe and Co too low in energy beside many of their compounds, so one that has been made can seem unstable, most of all where that element is among its competing phases.", "r²SCAN can give a metal moments that are too large, or that the real one lacks, and can choose the wrong order.", "r²SCAN's large moments on Cr or Mn made several metals' volumes over 5% too large in our tests."], "structure": {"cell": {"a": 4.272, "b": 12.836, "c": 6.214}, "sites": [["Cr", "2a", 0, 0, 0], ["Cr", "4i", 0, 0.3324, 0], ["Cr", "4j", 0, 0.3363, 0.5], ["Mn", "4l", 0, 0.5, 0.2402], ["Mn", "8n", 0, 0.1693, 0.2477], ["Al", "2d", 0, 0, 0.5]], "relaxed_in": "r²SCAN", "starting_structure": "a calculated one from the Alexandria database"}, "values": {"anisotropy_constant_MJ_per_m3": 0.038, "anisotropy_energy_meV_per_magnetic_atom": 0.0037, "easy_axis": "c", "direction_is_clear_of_the_k_point_error": true, "anisotropy_field_T": 0.19, "magnetic_hardness_parameter": 0.44, "bound_on_the_energy_product_kJ_per_m3": 47, "spin_magnetisation_T": 0.5, "orbital_moments_μB": {"spins along c": {"Cr1": -0.014, "Cr2": -0.016, "Cr3": -0.016, "Mn1": 0.008, "Mn2": 0.007}, "spins along b": {"Cr1": -0.014, "Cr2": -0.015, "Cr3": -0.015, "Mn1": 0.007, "Mn2": 0.007}}}, "ground_state": {"method": "r²SCAN", "program": "dft", "energy_above_hull_meV_per_atom": 18, "magnetic_order": "ferrimagnetic"}, "notes_on_the_results": {"notes": ["In the calculated order, spins are opposed in all of the Cr2–Mn2 pairs at 2.60 Å and in all of the Cr1–Mn1 pairs at 2.61 Å. An element's sites are numbered as they come in the structure. The real crystal's pattern can be another.", "Spin–orbit coupling is added to the collinear state by second variation. In r²SCAN the spin moments within atomic spheres are Cr1 −2.74, Cr2 −2.87, Cr3 −2.98, Mn1 3.69, Mn2 3.71 μB. The magnetic atoms are taken to be those of Cr1, Cr2, Cr3, Mn1 and Mn2.", "The easiest direction is c. Spins along b cost 0.0037 meV per magnetic atom more, and along a, the hardest, 0.0038. The barrier between the first two is K = 0.0379 MJ/m³, to within about 0.0130 from the k-points and how they are summed.", "In meV per magnetic atom, the energy along b less that along c is made of +0.0122 from spin–orbit coupling in second variation with smearing, +0.0002 from removing the smearing and −0.0088 from the dipolar fields between the atoms (without a sample's shape). Half the change in each element's spin–orbit energy is Cr +0.0118, Mn +0.0005, Al +0.0001. That splits what two elements cause together equally between them, and would add up to the first part if second order were exact.", "Orbital moments are means over a site's atoms, projected on orthogonalised (Löwdin) atomic orbitals, in second variation, and positive where parallel to the atom's spin.", "The dipolar part is summed over the spin density of the run without spin–orbit coupling. It leaves out each atom's field on itself, taking an atom to be all the points that lie nearest to it.", "In its projected form, r²SCAN sees the spin density only along the direction that is being tested, so a tilt of the spins away from that direction has no exchange field. Symmetry lets the spins cant when they lie along some of these directions. The projected form leaves out the energy of that canting, which can exceed the whole anisotropy, and reverse its sign.", "The finest k-mesh has 2,400 points. The directions' energies are summed on it by tetrahedra, which have no smearing but converge more slowly with the k-mesh. The density, the spin and orbital moments and the elements' shares have a Gaussian smearing of 0.1 eV. The PAW data and the cutoff, of 528 eV, are the defaults of the DFT code."]}, "run_times": {"this_property": ["r²SCAN single point (12 atoms, 300 k-points, spin-polarised): 26 s on 8 vCPUs (Intel Xeon).", "NumPy and SciPy, dipolar sum over the spin density: 6 s on 8 vCPUs (Intel Xeon).", "r²SCAN single point with force-theorem magnetic anisotropy, continued from the converged state (12 atoms, 300 k-points, 2,400-point k-mesh for the non-self-consistent bands, spin-polarised): 4.2 min on 8 vCPUs (Intel Xeon).", "Together these used 38 vCPU-minutes."]}}